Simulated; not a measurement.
{"formula": "Cs2AgZn(SCN)5", "space_group": "Pmn2_1", "property": "effective masses", "method": {"name": "r²SCAN without spin–orbit coupling or phonons, as the bare bands' conductivity masses, averaged over each edge's carriers at 300 K", "program": "The DFT code and BoltzTraP2 26.3.1", "known_error": "In our tests against HSE06 with spin–orbit coupling, r²SCAN's mean masses were 8% off for the electrons of 12 semiconductors and 13% off for the holes of nine, which were mostly too light."}, "notes": ["A carrier's mass is the harmonic mean over directions.", "The distance to the next band is the least at one k-point, among the states within 0.1 eV of the edge.", "Values are capped at 50 mₑ. A heavier mass is only rough, and the interpolation's noise can make it far too light.", "Coordinates of k are in the reciprocal axes of the conventional cell.", "The remaining notes are on the crystal's structure and ground state.", "r²SCAN puts Cu's and Ag's filled d levels too high, so such a compound's gap is typically 0.6 to 1.1 eV too narrow, and can close."], "values": {"electron_mass_mₑ": 1.7, "electron_masses_by_direction_mₑ": {"along a": 1.0, "along c": 2.4, "along b": 3.1}, "electron_density_of_states_mass_mₑ": 1.8, "effective_density_of_conduction_states_at_300_K_per_cm3": 6.2e+19, "conduction_bottom_at": "zone-boundary point k = (0, 0.5, 0)", "distance_to_the_next_conduction_band_eV": 0.0, "hole_mass_mₑ": 1.5, "hole_masses_by_direction_mₑ": {"along b": 0.52, "along a": 28, "along c": "over 50"}, "hole_density_of_states_mass_mₑ": 5.0, "effective_density_of_valence_states_at_300_K_per_cm3": 2.8e+20, "valence_top_at": "near k = (0.37, 0.5, 0)", "distance_to_the_next_valence_band_eV": 0.0}, "structure": {"cell": {"a": 10.896, "b": 5.961, "c": 13.302}, "sites": [["Cs", "4b", 0.2305, 0.0171, 0], ["Ag", "2a", 0, 0.4667, 0.3202], ["Zn", "2a", 0, 0.9846, 0.7366], ["C", "2a", 0, 0.0068, 0.2188], ["C", "2a", 0, 0.3475, 0.9033], ["C", "2a", 0, 0.344, 0.5723], ["C", "4b", 0.2096, 0.6366, 0.742], ["N", "2a", 0, 0.1687, 0.6131], ["N", "2a", 0, 0.1905, 0.8493], ["N", "2a", 0, 0.9846, 0.1313], ["N", "4b", 0.1473, 0.7975, 0.7403], ["S", "2a", 0, 0.0349, 0.3417], ["S", "2a", 0, 0.5478, 0.9841], ["S", "2a", 0, 0.58, 0.5123], ["S", "4b", 0.2056, 0.5869, 0.2414]], "relaxed_in": "r²SCAN", "starting_structure": "a measured one from the Crystallography Open Database"}, "ground_state": {"method": "r²SCAN", "program": "dft", "energy_above_hull_meV_per_atom": 169, "magnetic_order": "none"}, "notes_on_the_results": {"notes": ["The valence band comes within 0.02 eV of its top at the zone-boundary point k = (0, 0.5, 0) too.", "Holes, whose edge lies at a point near k = (0.37, 0.5, 0): 0.52 mₑ along b, 27.7 along a and 62 along c, with a harmonic mean of 1.51. Their band comes within 0.02 eV of that edge at the zone-boundary point k = (0, 0.5, 0), where the gap counts as direct. Their density-of-states mass, with all bands and valleys, is 4.98 mₑ. At the edge's own wavevector, the next band lies 0.01 eV lower. Among the states within 0.1 eV of the edge, that vertical distance falls to zero."]}, "run_times": {"this_property": ["r²SCAN single point with band energies, 6 runs (38 atoms, 12 k-points): from 27 s (bands at 21 k-points) to 3.2 min (bands at 320 k-points) on 16 vCPUs (AMD EPYC), summing to 11 min.", "r²SCAN single point with band energies (38 atoms, 12 k-points, bands at 1 k-point): 25 s on 4 vCPUs (AMD EPYC).", "BoltzTraP2, band interpolation and Boltzmann transport (38 atoms, 7 bands, 356 irreducible k-points): 8 s on 4 vCPUs (AMD EPYC).", "Together these used 3.0 vCPU-hours."]}}